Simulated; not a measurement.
{"formula": "Nd2Zn6Ge3", "space_group": "P-62m", "property": "Seebeck coefficient against doping and temperature", "of": {"carriers": "electrons"}, "method": {"name": "Boltzmann equation at a constant relaxation time, on r²SCAN's bands with spin–orbit coupling", "program": "VASP 6.6.1 and BoltzTraP2 26.3.1", "known_error": "In our tests on six undoped semimetals at 300 K, it had the wrong sign in four, and missed the measured coefficients by 9 to 177 μV/K. In later tests with our DFT code on ScAs and WSi₂, whose bands overlap by over 1 eV, it had the right signs, and missed their small coefficients by up to 7 μV/K. Our only test on a doped crystal whose bands overlap by over 0.1 eV in r²SCAN was Cu₃SbSe₄, which is really a semiconductor, and there it missed measured coefficients by up to 340 μV/K."}, "notes": ["The bands are VASP's, with its own PAW files, since our DFT code can't give spin–orbit coupling with the PAW files that we made to hold 4f in the core. So their gap without the coupling can differ from the ground state's.", "Each mass is that of one parabolic band with as many electrons and the same conductivity or Seebeck coefficient. Those are of the electrons alone, and count the undoped crystal's own among them.", "The values without an axis are for grains of all orientations side by side.", "While one sign of carrier conducts, the coefficient depends on how the relaxation time changes with energy, and not on its length. The second set of values has scattering in proportion to the density of states, which in doped crystals missed measurements by more, nearly always falling short, and sometimes had the wrong sign. Among undoped semimetals it had the measured sign in CoSi, NbP, NbAs, TaAs and ScAs, but on r²SCAN's bands not in Fe₂VAl.", "Doping only moves the Fermi level in the static crystal's bands, which is crude at 10²¹ per cm³. Phonon drag and polarons are left out, and whether the crystal can be so doped or so heated isn't calculated.", "The remaining notes are on the crystal's structure and ground state.", "Nd is calculated as trivalent, with its 4f electrons held in the core, so their moment and levels are left out. Its PAW file is pslibrary's, regenerated with an added f projector that was set by agreement with VASP."], "caution": "Some of these results are doubtful; see the notes after them.", "values": {"net_doping_per_cm3": [1e+18, 1e+19, 1e+20, 1e+21], "seebeck_coefficient_microvolt_per_K": {"300 K": [-17, -17, -18, -14], "600 K": [-16, -17, -20, -25], "900 K": [-9, -9, -12, -28]}, "seebeck_coefficient_with_scattering_by_density_of_states_microvolt_per_K": {"300 K": [-5, -6, -9, -3], "600 K": [2, 2, 0, -1], "900 K": [12, 12, 10, 4]}, "seebeck_coefficient_by_axis_microvolt_per_K": {"a": {"300 K": [-18, -18, -19, -13], "600 K": [-17, -17, -20, -25], "900 K": [-5, -5, -9, -26]}, "c": {"300 K": [-16, -16, -17, -16], "600 K": [-16, -16, -19, -26], "900 K": [-14, -14, -17, -30]}}, "conductivity_over_relaxation_time_1e18_per_ohm_m_s": {"300 K": [67, 67, 70, 93], "600 K": [71, 71, 73, 91], "900 K": [77, 77, 78, 91]}, "conductivity_over_relaxation_time_by_axis_1e18_per_ohm_m_s": {"a": {"300 K": [56, 56, 58, 77], "600 K": [59, 59, 60, 75], "900 K": [64, 64, 65, 75]}, "c": {"300 K": [90, 90, 93, 130], "600 K": [96, 96, 98, 120], "900 K": [100, 100, 100, 120]}}, "undoped_seebeck_coefficient_microvolt_per_K": {"300 K": -17, "600 K": -16, "900 K": -9}, "undoped_seebeck_coefficient_with_scattering_by_density_of_states_microvolt_per_K": {"300 K": -5, "600 K": 3, "900 K": 12}, "undoped_seebeck_coefficient_by_axis_microvolt_per_K": {"a": {"300 K": -18, "600 K": -17, "900 K": -5}, "c": {"300 K": -16, "600 K": -16, "900 K": -14}}, "undoped_conductivity_over_relaxation_time_1e18_per_ohm_m_s": {"300 K": 67, "600 K": 71, "900 K": 77}, "undoped_conductivity_over_relaxation_time_by_axis_1e18_per_ohm_m_s": {"a": {"300 K": 56, "600 K": 59, "900 K": 64}, "c": {"300 K": 90, "600 K": 96, "900 K": 100}}, "undoped_carriers_of_each_sign_per_cm3": {"300 K": 4.6e+20, "600 K": 5.1e+20, "900 K": 6e+20}, "fermi_level_above_the_conduction_band_bottom_eV": {"300 K": [0.18, 0.18, 0.19, 0.32], "600 K": [0.18, 0.18, 0.19, 0.31], "900 K": [0.17, 0.17, 0.18, 0.3]}, "conductivity_mass_in_electron_masses": {"300 K": [0.44, 0.45, 0.45, 0.55], "600 K": [0.48, 0.48, 0.49, 0.59], "900 K": [0.54, 0.54, 0.55, 0.65]}, "seebeck_mass_in_electron_masses": {"300 K": [1.4, 1.4, 1.4, 0.99], "600 K": [1.3, 1.3, 1.3, 1.1], "900 K": [1.2, 1.2, 1.2, 1.0]}, "highest_power_factor_over_relaxation_time_1e10_W_per_m_K2_s": {"300 K": 2.6, "600 K": 6.0, "900 K": 6.9}, "doping_at_that_power_factor_per_cm3": {"300 K": 4e+20, "600 K": 8e+20, "900 K": 1e+21}, "seebeck_coefficient_at_that_power_factor_microvolt_per_K": {"300 K": -18, "600 K": -26, "900 K": -28}, "overlap_of_these_bands_eV": 1.12}, "structure": {"cell": {"a": 7.597, "c": 4.081}, "sites": [["Nd", "2c", "1/3", "2/3", 0], ["Zn", "3f", 0.1884, 0, 0], ["Zn", "3g", 0.7108, 0, 0.5], ["Ge", "3g", 0.3802, 0, 0.5]], "relaxed_in": "r²SCAN", "starting_structure": "a measured one from the Crystallography Open Database"}, "ground_state": {"method": "r²SCAN", "program": "our DFT code", "energy_above_hull_meV_per_atom": 0, "magnetic_order_without_4f_moments": "none"}, "notes_on_the_results": {"notes": ["The undoped crystal's own electrons and holes change the coefficient by 10 μV/K or more up to 10²¹ per cm³ at 300 K, up to 10²¹ at 600 K and up to 10²¹ at 900 K, and the second set's often at heavier doping and lower temperature too. Those values hang on the overlap, and on giving electrons and holes the same relaxation time. r²SCAN can close a real gap.", "The bands have an overlap of 1.12 eV, against an overlap of 1.04 eV without spin–orbit coupling. A narrow gap or an overlap can change much with the method, and these results with it. The 4f electrons of Nd are held in the core. That leaves out their moments, which would scatter the carriers, and their levels, which may lie in the gap and trap them.", "Within 0.3 eV of their bottom, the conduction bands have minima at a point near k = (0.33, 0.33, 0.27) (4 valleys). Here k is in the reciprocal axes of the conventional cell. Valleys with a barrier of under 15 meV between them count as one.", "BoltzTraP2 interpolated the bands from 642 k-points that symmetry leaves distinct, and misses further points in and around the overlap by about 4 meV.", "If the real crystal has a gap, even HSE06 may leave it too narrow or closed, since the structure was relaxed without one, which can move the bonds that set it.", "The undoped values hang on the overlap, and the coefficient above all on the assumption that electrons and holes have the same relaxation time. At 600 and 900 K the two sets disagree even in its sign, so the bands alone don't settle it.", "The highest power factor is sought among the dopings of 10¹⁷ to 10²¹ per cm³ that give the coefficient the carriers' own sign, and leave the Fermi level within 0.5 eV of the overlap. At 900 K it is still rising at one of those limits. At 300, 600 and 900 K its coefficient is under 100 μV/K in size, so the carriers' own conduction of heat would leave a poor thermoelectric."]}, "run_times": {"this_property": ["VASP, r²SCAN single point, 2 runs (11 atoms): 78 s (45 k-points, light settings) and 6.1 min (270 k-points) on 4 vCPUs (Intel Xeon).", "VASP, r²SCAN single point with band energies (11 atoms, 270 k-points, bands at 80 k-points): 6.2 min on 16 vCPUs (Intel Xeon).", "VASP, r²SCAN+SOC single point with band energies, 4 runs (11 atoms, 360 k-points): from 30 min (bands at 25 k-points) to 2.0 h (bands at 257 k-points) on 16 vCPUs (Intel Xeon), summing to 5.6 h.", "BoltzTraP2, band interpolation and Boltzmann transport (11 atoms, 24 bands, 642 irreducible k-points): 38 s on 4 vCPUs (AMD EPYC).", "BoltzTraP2, band interpolation and search for valleys (11 atoms, 24 bands, 642 irreducible k-points): 26 s on 4 vCPUs (AMD EPYC).", "Together these used 91 vCPU-hours."]}}